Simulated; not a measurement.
{"formula": "GaTi2V2S8", "space_group": "Imm2", "property": "Bader charges", "method": {"name": "r²SCAN, with Bader's analysis of the density", "program": "our DFT code", "known_error": "In our tests on over 100 crystals, our DFT code's and VASP's mean charges of an element differed by 0.01 e in the median, and by about 0.3 e at most, in perchlorates, where our DFT code's match a calculation with all the electrons."}, "notes": ["Sites are numbered by element in the order of the structure's list, and are given only where an element's atoms differ by 0.05 e or more.", "A Bader charge is not an oxidation state: in a salt it's usually smaller, and in an alloy it also counts how the atoms share the space.", "Our own script averages the atoms' charges, and gives any maximum of the density on a bond between two like atoms of a non-metal or metalloid to those atoms.", "Electrons between the atoms, as in an electride, count as an atom's unless the density has a maximum there.", "The remaining notes are on the crystal's structure and ground state.", "r²SCAN can give a metal moments that are too large, or that the real one lacks, and can choose the wrong order."], "caution": "The crystal's structure or ground state is in some doubt; see the notes after the results.", "structure": {"cell": {"a": 6.979, "b": 7.026, "c": 9.966}, "sites": [["Ga", "2a", 0, 0, 0], ["Ti", "4d", 0, 0.2281, 0.3858], ["V", "4c", 0.2188, 0, 0.6064], ["S", "4c", 0.244, 0, 0.3669], ["S", "4c", 0.2599, 0, 0.858], ["S", "4d", 0, 0.2558, 0.6171], ["S", "4d", 0, 0.2737, 0.1262]], "relaxed_in": "r²SCAN", "starting_structure": "a calculated one from the Materials Project"}, "values": {"mean_charges_e": {"Ga": 1.33, "Ti": 1.81, "V": 1.48, "S": -0.99}, "charges_of_unlike_sites_e": {"S1": -0.96, "S2": -1.04, "S3": -0.96, "S4": -1.01}, "mean_basin_volumes_Å3": {"Ga": 12.9, "Ti": 9.0, "V": 9.7, "S": 24.3}}, "ground_state": {"method": "r²SCAN", "program": "our DFT code", "energy_above_hull_meV_per_atom": 0, "magnetic_order": "antiferromagnetic"}, "notes_on_the_results": {"notes": ["The remaining notes are on the crystal's structure and ground state.", "The ground state's bands, in r²SCAN, touch or overlap only slightly, and that functional can close a real gap."]}, "run_times": {"this_property": ["Our DFT code, r²SCAN single point with Bader charges (26 atoms, 192 k-points, spin-polarised): 1.8 min on 16 vCPUs (AMD EPYC)."]}}